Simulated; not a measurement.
{"formula": "W5B21", "space_group": "P6_3/m", "property": "the elastic constants, and the bulk, shear and Young's moduli", "method": {"name": "small strains, starting from the crystal as relaxed in r²SCAN+D3", "program": "our DFT code", "run_in": "r²SCAN+D3", "as_run": ["Our DFT code strained the relaxed crystal, in r²SCAN+D3."], "by_quantity": ["elastic constant C₁₁, elastic constant C₁₂, elastic constant C₁₃, elastic constant C₃₃, elastic constant C₄₄, elastic constant C₆₆: r²SCAN+D3; in the model cell's axes, which needn't be the real crystal's"], "in_general": "The cell is strained slightly along each independent direction, its atoms are relaxed, and the elastic constants are read from the stresses, in the ground state's own method and magnetic order. The moduli are Hill's means for a dense polycrystal at 0 K. They say how a perfect crystal gives at first, and nothing of when it yields or breaks. Our DFT code, VASP or ABINIT gives the forces and stresses, and our own scripts fit the constants to them. Outside our DFT code they also relax the atoms, and they correct VASP's stress for its cutoff.", "caveats": ["The compound usually called WB₄ is really about WB₄.₂, with triangles of B in place of a third of the W on one site, at random. This is an ordered model of it. Stoichiometric WB₄, made under high pressure, is calculated apart."]}, "notes": ["Our DFT code strained the relaxed crystal, in r²SCAN+D3."], "structure": {"cell": {"a": 8.941, "c": 6.323}, "sites": [["W", "2a", 0, 0, 0.25], ["W", "2c", "1/3", "2/3", 0.25], ["W", "6h", -0.0017, 0.3353, 0.25], ["B", "6h", 0.5477, 0.3362, 0.25], ["B", "12i", 0.1107, 0.2226, 0.0019], ["B", "12i", 0.1108, 0.5539, -0.005], ["B", "12i", 0.2197, 0.4438, -0.0037]], "relaxed_in": "r²SCAN+D3", "starting_structure": "a guess, made by ordering the partly filled sites of the structure that Lech et al. measured in 2015"}, "values": {"bulk_modulus_in_GPa": 299, "shear_modulus_in_GPa": 262, "Young's_modulus_in_GPa": 609}, "notes_on_the_results": {"notes": ["Elastic constants in GPa (atoms relaxed under strains of about 2%, x along a and y in the plane of a and b): C₁₁ = 653, C₁₂ = 111, C₁₃ = 150, C₃₃ = 569, C₄₄ = 278.", "A polycrystal, by Hill's mean: bulk modulus 299 GPa, shear modulus 262 GPa, Young's modulus 609 GPa, Poisson's ratio 0.16."]}, "run_times": {"this_calculation": ["Our DFT code, r²SCAN+D3 relaxation in a fixed cell for the elastic constants, 4 runs (52 atoms, 704 k-points): from 2.2 min (5 steps) to 36 min (7 steps) on 16 vCPUs, summing to 65 min."]}}